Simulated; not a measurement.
{"formula": "V5Mo", "space_group": "P-3m1", "property": "relaxed structure and formation energy", "method": {"name": "r²SCAN", "program": "dft", "known_error": "On magnetic metals in our tests, it missed measured formation enthalpies by 0.08 eV per atom and volumes by 2% on average. Its competing phases and elements may have used any of our builds. Put on one zero, their energies agreed within 0.13 meV per atom in nine of ten, but about one magnetic run in fifty ended in another state."}, "notes": ["A learned potential took the relaxation's first steps, and DFT finished it. No distortion of lower symmetry was looked for, except any that an order of spins or orbitals brings, so the crystal may be unstable against one.", "The hull is built from a list of measured and predicted phases of these elements, in the same method. Most of those were relaxed by a learned potential and then loosely by DFT, which in a few left the potential's cell as it was.", "In our tests the cohesive energies of 22 transition metals missed by 0.4 eV per atom on average, and a compound carries its elements' errors in proportion.", "The states at the Fermi level are averaged over about 0.1 eV.", "A label such as V1 counts that element's sites, in the structure's order.", "The formation energy is relative to bcc V and bcc Mo.", "r²SCAN can give a metal moments that are too large, or that the real one lacks, and can choose the wrong order."], "values": {"formation_energy_eV_per_atom": -0.061, "energy_above_hull_meV_per_atom": 3, "cohesive_energy_eV_per_atom": 4.89, "band_gap_eV": 0.0, "states_at_fermi_level_per_eV_per_atom": 1.12, "unenhanced_sommerfeld_coefficient_mJ_per_K2_per_mol_of_atoms": 2.63, "density_g_per_cm3": 7.05, "volume_Å3_per_atom": 13.77, "magnetic_order": "antiferromagnetic", "kind_of_order_is_decided_in_this_method": true, "net_moment_μB_per_formula_unit": 0.0, "dimensions_of_bonding": 3, "is_polar": false, "nearest_neighbours_Å": {"V–V": 2.58, "V–Mo": 2.59}, "neighbours": {"V1": "12 V (6 at 2.58 and 6 at 3.04 Å) and 2 Mo at 2.66 Å", "V2": "11 V at 2.58 to 2.94 Å and 3 Mo at 3.06 Å", "V3": "3 Mo at 2.59 Å and 11 V at 2.62 to 3.04 Å", "Mo": "14 V (6 at 2.59, 2 at 2.66 and 6 at 3.06 Å)"}, "lowest_mixture_of_other_formulas": [{"formula": "V14Mo", "space_group": "P-1", "share_of_atoms": 0.7, "formation_energy_eV_per_atom": -0.04, "structure_is_from": "our own calculations"}, {"formula": "V3Mo2", "space_group": "R-3m", "share_of_atoms": 0.3, "formation_energy_eV_per_atom": -0.121, "structure_is_by_analogy": true}], "energy_above_that_mixture_meV_per_atom": 3}, "structure": {"cell": {"a": 4.236, "c": 5.317}, "sites": [["V", "1a", 0, 0, 0], ["V", "2d", "1/3", "2/3", 0.1534], ["V", "2d", "1/3", "2/3", 0.6614], ["Mo", "1b", 0, 0, 0.5]], "relaxed_in": "r²SCAN", "before_relaxation": {"source": "a guess, made by putting other elements into another crystal's structure, and relaxing or resizing it with learned potentials", "space_group": "P-3m1", "cell": {"a": 4.254, "c": 5.216}, "sites": [["V", "1a", 0, 0, 0], ["V", "2d", "1/3", "2/3", 0.1525], ["V", "2d", "1/3", "2/3", 0.6647], ["Mo", "1b", 0, 0, 0.5]]}}, "notes_on_the_results": {"notes": ["Another structure of this formula, one from Alexandria in space group Cmmm, lies 9 meV per atom above the crystal.", "The relaxed crystal is itself among the listed phases, one built by analogy with a form of VW₄Mo."]}, "run_times": {"relaxation_and_ground_state": ["The learned potential PET-OMat, first guess at the structure, which DFT may not use (6 atoms): 11 s on 4 vCPUs (Intel Xeon).", "r²SCAN single point, 22 runs: from 6 s (6 atoms, 525 k-points, light settings) to 37 s (6 atoms, 1,152 k-points, spin-polarised) on 4 vCPUs, summing to 5.7 min.", "r²SCAN relaxation (6 atoms, 525 k-points, 6 steps): 15 s on 4 vCPUs (AMD EPYC).", "r²SCAN relaxation, 2 runs (6 atoms, 525 k-points, spin-polarised): 10 s (7 steps) and 14 s (8 steps) on 16 vCPUs (AMD EPYC).", "r²SCAN single point with band energies (6 atoms, 1,152 k-points, bands at 330 k-points, spin-polarised): 18 s on 16 vCPUs (AMD EPYC).", "Together these used 36 vCPU-minutes."]}}